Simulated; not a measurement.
{"formula": "Co2(PO4)F", "space_group": "C2/c", "property": "relaxed structure and formation energy", "method": {"name": "r²SCAN+U (U = 2.3 eV on Co)", "program": "dft", "known_error": "On oxides and halides with a U in our tests, it missed measured formation enthalpies by 0.03 eV per atom and volumes by 1% on average. Its competing phases and elements may have used one too. Put on one zero, their energies agreed within 0.13 meV per atom in nine of ten, but about one magnetic run in fifty ended in another state."}, "notes": ["A learned potential took the relaxation's first steps, and DFT finished it. No distortion of lower symmetry was looked for, except any that an order of spins or orbitals brings, so the crystal may be unstable against one.", "The hull is built from a list of measured and predicted phases of these elements, in the same method. Most of those were relaxed by a learned potential and then loosely by DFT, which in a few left the potential's cell as it was.", "The energies of the metals with a U, and of O₂, F₂ and Cl₂, each have a shift that is fitted to measured formation enthalpies.", "In our tests on fluorides of Cr and Co, the method favoured the metal's higher valence by about 0.2 eV per metal atom, which bears on the energy above the hull.", "A label such as Co1 counts that element's sites, in the structure's order.", "The formation energy is relative to Co's fitted energy, black P (measured enthalpies usually start from red P or else from white P, which lies higher), O₂'s fitted energy and F₂'s fitted energy.", "Our list of phases has no other structure of this formula, so none was compared.", "The relaxed crystal is itself among the listed phases, one from the Materials Project.", "In our tests on oxides, the gap in r²SCAN with a U missed measured ones by 0.5 eV on average, and was about as often too wide as too narrow.", "r²SCAN+U can choose the wrong magnetic order, or give one to a crystal that really has none."], "caution": "Some of these results are doubtful; see the notes after them.", "structure": {"cell": {"a": 13.042, "b": 6.408, "c": 9.776, "beta": 119.23}, "sites": [["Co", "8f", 0.0577, 0.2204, 0.0039], ["Co", "8f", 0.1547, 0.3987, 0.356], ["P", "8f", 0.1759, 0.0979, 0.8085], ["O", "8f", 0.0802, 0.0406, 0.6414], ["O", "8f", 0.1321, 0.2857, 0.8649], ["O", "8f", 0.1952, 0.0847, 0.421], ["O", "8f", 0.2109, 0.3449, 0.1941], ["F", "8f", 0.0094, 0.3937, 0.3874]], "relaxed_in": "r²SCAN+U (U = 2.3 eV on Co)", "before_relaxation": {"source": "a calculated one from the Materials Project", "space_group": "C2/c", "cell": {"a": 13.17, "b": 6.48, "c": 9.852, "beta": 119.27}, "sites": [["Co", "8f", 0.056, 0.2231, 0.0016], ["Co", "8f", 0.1556, 0.4012, 0.3565], ["P", "8f", 0.1771, 0.0948, 0.8084], ["O", "8f", 0.0814, 0.0384, 0.64], ["O", "8f", 0.1329, 0.2838, 0.8633], ["O", "8f", 0.1951, 0.087, 0.4209], ["O", "8f", 0.2081, 0.3511, 0.1916], ["F", "8f", 0.0131, 0.3954, 0.3915]]}}, "values": {"formation_energy_eV_per_atom": -2.118, "energy_above_hull_meV_per_atom": 0, "band_gap_eV": 3.72, "gap_is_direct": false, "least_direct_gap_eV": 3.73, "density_g_per_cm3": 4.32, "volume_Å3_per_atom": 11.14, "magnetic_order": "antiferromagnetic", "kind_of_order_is_decided_in_this_method": true, "net_moment_μB_per_formula_unit": 0.0, "dimensions_of_bonding": 3, "is_polar": false, "nearest_neighbours_Å": {"P–O": 1.53, "Co–F": 2.01, "Co–O": 2.02}, "neighbours": {"Co1": "2 F at 2.01 and 2.67 Å and 4 O at 2.02 to 2.11 Å", "Co2": "4 O (1 at 2.05, 1 at 2.07 and 2 at 2.10 Å) and 2 F at 2.06 and 2.30 Å", "P": "4 O (1 at 1.53 and 3 at 1.54 Å)", "O1, O2, O3 and O4": "1 P at 1.53 to 1.54 Å and 2 Co at 2.02 to 2.11 Å", "F": "4 Co (3 at 2.01 to 2.30 and 1 at 2.67 Å)"}, "shortest_distances_of_other_pairs_Å": {"Co–Co": 3.19}, "lowest_mixture_of_other_formulas": [{"formula": "Co3(PO4)2", "space_group": "P2_1/c", "share_of_atoms": 0.812, "formation_energy_eV_per_atom": -2.041, "structure_is_from": "the Materials Project"}, {"formula": "CoF2", "space_group": "P4_2/mnm", "share_of_atoms": 0.188, "formation_energy_eV_per_atom": -2.363, "structure_is_from": "the Materials Project"}], "energy_above_that_mixture_meV_per_atom": -17}, "notes_on_the_results": {"notes": ["Through its 4 O and 2 F, each Co shares edges with 4 Co, and corners with 2 Co (Co–F–Co 110 to 139°) and 4 P. Through its 4 O, P shares corners with 8 Co.", "Occupations of the d shells' natural orbitals, out of 1 for each spin, with U = 2.3 eV on Co: Co1, majority 1.00 × 4, 0.99 and minority 1.00, 0.99, 0.11, 0.06, 0.05; Co2, majority 1.00 × 4, 0.99 and minority 1.00 × 2, 0.10, 0.08, 0.03.", "The electrons with a U may settle in several states, and this is the lowest that a search found in this cell.", "The band gap is indirect, from Γ to the zone-boundary point k = (0.5, 0.5, 0). The least direct gap lies at a point near k = (0.04, 0.02, 0.05). Here k is in the reciprocal axes of the conventional cell."]}, "run_times": {"relaxation_and_ground_state": ["The learned potential PET-OMat, first guess at the structure, which DFT may not use (32 atoms): 11 s on 4 vCPUs (AMD EPYC).", "r²SCAN+U single point, 66 runs (spin-polarised): from 10 s (32 atoms, 18 k-points, light settings) to 1.8 min (32 atoms, 120 k-points) on 16 vCPUs, summing to 28 min.", "r²SCAN+U single point (32 atoms, 30 k-points, light settings): 14 s on 4 vCPUs (AMD EPYC).", "r²SCAN+U search for the lowest filling of the orbitals, 2 runs (32 atoms, 12 k-points, spin-polarised, light settings): 85 s to 9.6 min each on 4 vCPUs (AMD EPYC).", "r²SCAN+U relaxation (32 atoms, 30 k-points, spin-polarised, 6 steps): 24 s on 16 vCPUs (AMD EPYC).", "r²SCAN+U single point with band energies, 4 runs (32 atoms, 120 k-points, spin-polarised): from 45 s (bands at 15 k-points) to 91 s (bands at 132 k-points) on 16 vCPUs (AMD EPYC), summing to 4.1 min.", "Together these used 9.5 vCPU-hours."]}}